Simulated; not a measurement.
{"formula": "BiMgO3", "space_group": "R3", "property": "dielectric response", "method": {"name": "r²SCAN perturbation theory, at 0 K", "program": "dft", "known_error": "In our tests of r²SCAN on salts of Pb or Bi, without spin–orbit coupling, the static permittivity was typically 17% from the measured one and up to 68% (12 crystals), and no electronic permittivity under 10 was compared with a measurement."}, "notes": ["r²SCAN can greatly overstate the polar distortion of a salt of Pb or Bi, and the frequencies and the static permittivity may then be well off.", "The indices and the reflectance, at normal incidence, hold well below the gap and above the vibrations, and the polarisability is by Clausius and Mossotti's relation. A single permittivity is a mean over directions, and the single index and the reflectance follow from the mean electronic permittivity. The principal indices are listed lowest first, and the birefringence is their spread.", "Tensors have x along a and y in the plane of a and b, and a Born tensor is that of the atom at its site's listed position, with a row for each direction of the field. An element's sites are numbered in the structure's order.", "The listed frequencies are harmonic, at Γ and transverse, with each degenerate set given once. Stability away from Γ wasn't calculated.", "The static permittivity is for a cell that keeps its shape, so it leaves out any part from a piezoelectric strain.", "The remaining notes are on the crystal's structure and ground state.", "The gap in r²SCAN is typically 20 to 30% too narrow, by our tests."], "caution": "Some of these results are doubtful; see the notes after them.", "structure": {"cell": {"a": 5.542, "c": 14.216}, "sites": [["Bi", "3a", 0, 0, 0], ["Bi", "3a", 0, 0, 0.2738], ["Mg", "3a", 0, 0, 0.4829], ["Mg", "3a", 0, 0, 0.7745], ["O", "9b", 0.017, 0.313, 0.8731], ["O", "9b", 0.0289, 0.6151, 0.0435]], "relaxed_in": "r²SCAN", "starting_structure": "a calculated one from the Alexandria database"}, "values": {"static_permittivity": 20.9, "electronic_permittivity": 5.08, "ionic_permittivity": 15.8, "refractive_index": 2.25, "principal_refractive_indices": [2.168, 2.296, 2.296], "birefringence": 0.128, "reflectance_below_the_gap": 0.149, "electronic_polarisability_Å3_per_formula_unit": 8.67, "static_permittivity_tensor": [[23.7, 0, 0], [0, 23.7, 0], [0, 0, 15.4]], "electronic_permittivity_tensor": [[5.27, 0, 0], [0, 5.27, 0], [0, 0, 4.7]], "born_charges_e": [{"site": "Bi1", "mean": 4.48, "tensor": [[5.23, 0, 0], [0, 5.23, 0], [0, 0, 2.97]]}, {"site": "Bi2", "mean": 4.33, "tensor": [[4.74, 0.01, 0], [-0.01, 4.74, 0], [0, 0, 3.51]]}, {"site": "Mg1", "mean": 2.28, "tensor": [[2.12, -0.01, 0], [0.01, 2.12, 0], [0, 0, 2.61]]}, {"site": "Mg2", "mean": 2.43, "tensor": [[2.29, 0.28, 0], [-0.28, 2.29, 0], [0, 0, 2.69]]}, {"site": "O1", "mean": -2.25, "tensor": [[-1.84, 0.21, -0.35], [0.1, -2.79, 0.2], [-0.41, 0.04, -2.14]]}, {"site": "O2", "mean": -2.25, "tensor": [[-2.47, 0.58, 0.18], [0.88, -2.49, 0.33], [0.14, 0.53, -1.79]]}], "infrared_active_frequencies_cm-1": [103, 127, 207, 238, 266, 280, 285, 288, 317, 326, 328, 355, 402, 459, 475, 529, 548, 602], "permittivity_that_each_adds": [0.43, 5.24, 1.23, 0.16, 2.2, 0.0, 1.93, 0.23, 1.65, 0.34, 1.3, 0.09, 0.4, 0.14, 0.19, 0.1, 0.2, 0.01], "other_optical_frequencies_cm-1": [], "highest_polar_longitudinal_frequency_cm-1": 612}, "ground_state": {"method": "r²SCAN", "program": "dft", "energy_above_hull_meV_per_atom": 76, "magnetic_order": "none"}, "notes_on_the_results": {"notes": ["The k-mesh may be coarse for the vibrations. It wasn't refined further, since a small error in their forces would change the static permittivity by under 4%.", "Of the 15.8 that the ions add to the mean permittivity, 5.24 comes from the vibration at 127 cm⁻¹ (kinetic energy 74% Bi and 20% O), 2.20 from that at 266 cm⁻¹ (83% O and 11% Bi) and 1.93 from that at 285 cm⁻¹ (57% O and 41% Mg). The lowest vibration that adds 0.1 or more is at 103 cm⁻¹ (94% Bi), and adds 0.43. The polar vibrations' mean frequency, weighted by what each adds and taken over inverse squares, is 180 cm⁻¹.", "The lowest optical vibration's kinetic energy is 94% Bi, and the highest one's 99% O.", "With so narrow a gap the electronic permittivity can be far off."]}, "run_times": {"this_property": ["r²SCAN DFPT Γ-point phonons, permittivity and Born charges with their ground state (10 atoms, 5×5×5 k-mesh, further k-points of its own for the field's response): 61 s on 4 vCPUs (Intel Xeon 6975P-C)."]}}